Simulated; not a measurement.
{"formula": "In(IO3)2(OH)·H2O", "space_group": "P-1", "property": "dielectric response", "method": {"name": "r²SCAN perturbation theory for the field, and r²SCAN+rVV10 finite displacements for the vibrations, at 0 K", "program": "dft"}, "notes": ["Harmonic stretches of bonds to H lie several per cent above the real ones.", "Any group that turns in the real crystal, and would add to the static permittivity, is held here in one orientation.", "The indices and the reflectance, at normal incidence, hold well below the gap and above the vibrations, and the polarisability is by Clausius and Mossotti's relation. A single permittivity is a mean over directions, and the single index and the reflectance follow from the mean electronic permittivity. The principal indices are listed lowest first, and the birefringence is their spread.", "Tensors have x along a and y in the plane of a and b, and a Born tensor is that of the atom at its site's listed position, with a row for each direction of the field. An element's sites are numbered in the structure's order.", "The listed frequencies are harmonic, at Γ and transverse, with each degenerate set given once. Stability away from Γ wasn't calculated.", "The values leave out spin–orbit coupling.", "The remaining notes are on the crystal's structure and ground state.", "The gap in r²SCAN+rVV10 is typically 20 to 30% too narrow, by our tests."], "structure": {"cell": {"a": 6.632, "b": 7.277, "c": 7.666, "alpha": 101.12, "beta": 92.41, "gamma": 105.11}, "sites": [["In", "1a", 0, 0, 0], ["In", "1b", 0, 0, 0.5], ["H", "2i", 0.0243, 0.2523, 0.2977], ["H", "2i", 0.1867, 0.5438, 0.4493], ["H", "2i", 0.2384, 0.517, 0.2555], ["I", "2i", 0.2812, 0.4415, 0.8358], ["I", "2i", 0.4831, 0.0229, 0.2629], ["O", "2i", 0.0431, 0.8911, 0.7302], ["O", "2i", 0.1215, 0.4906, 0.3284], ["O", "2i", 0.1207, 0.2952, 0.9725], ["O", "2i", 0.1949, 0.2877, 0.6155], ["O", "2i", 0.2917, 0.9362, 0.4164], ["O", "2i", 0.3028, 0.9594, 0.059], ["O", "2i", 0.4751, 0.6293, 0.1431], ["O", "2i", 0.4805, 0.7188, 0.6771]], "relaxed_in": "r²SCAN+rVV10", "starting_structure": "a measured one from the Crystallography Open Database"}, "values": {"static_permittivity": 10.1, "electronic_permittivity": 3.54, "ionic_permittivity": 6.53, "refractive_index": 1.88, "principal_refractive_indices": [1.761, 1.919, 1.958], "birefringence": 0.197, "reflectance_below_the_gap": 0.094, "electronic_polarisability_Å3_per_formula_unit": 19.1, "static_permittivity_tensor": [[8.61, 1.67, 1.48], [1.67, 8.32, -0.14], [1.48, -0.14, 13.3]], "electronic_permittivity_tensor": [[3.33, 0.26, 0.11], [0.26, 3.49, -0.09], [0.11, -0.09, 3.8]], "born_charges_e": [{"site": "In1", "mean": 3.69, "tensor": [[3.86, 0.66, -0.03], [0.26, 3.71, -0.25], [0.64, -0.69, 3.49]]}, {"site": "In2", "mean": 3.73, "tensor": [[4.0, 0.36, 0.09], [0.77, 3.18, 0.01], [0.01, 0.97, 3.99]]}, {"site": "H1", "mean": 0.72, "tensor": [[0.34, 0.19, 0.03], [0.2, 1.44, 0.19], [0.05, 0.12, 0.38]]}, {"site": "H2", "mean": 0.47, "tensor": [[0.33, 0, 0.08], [0.01, 0.52, 0.02], [0.04, -0.1, 0.56]]}, {"site": "H3", "mean": 0.57, "tensor": [[0.7, 0.23, -0.37], [0.14, 0.48, -0.1], [-0.26, -0.07, 0.54]]}, {"site": "I1", "mean": 3.88, "tensor": [[3.73, 0.76, 0.64], [0.89, 3.71, -0.12], [0.6, -0.11, 4.19]]}, {"site": "I2", "mean": 3.87, "tensor": [[2.92, 0.3, 0.2], [-0.08, 3.85, -0.03], [-0.06, -0.43, 4.84]]}, {"site": "O1", "mean": -1.82, "tensor": [[-1.58, -0.17, 0], [-0.21, -1.8, 0.08], [-0.02, 0.1, -2.08]]}, {"site": "O2", "mean": -1.09, "tensor": [[-1.0, -0.14, 0.05], [-0.04, -1.32, 0.03], [0.07, 0.05, -0.93]]}, {"site": "O3", "mean": -1.69, "tensor": [[-1.34, -1.03, 0.49], [-0.51, -2.36, 0.53], [0.27, 0.81, -1.36]]}, {"site": "O4", "mean": -1.65, "tensor": [[-1.05, -0.45, -0.63], [-0.2, -1.54, -0.57], [-0.44, -1.22, -2.37]]}, {"site": "O5", "mean": -1.91, "tensor": [[-2.03, -0.19, 0.31], [-0.56, -1.23, 0.73], [0.86, 0.54, -2.46]]}, {"site": "O6", "mean": -1.8, "tensor": [[-1.96, 0.08, -0.43], [-0.09, -0.93, -0.1], [-0.97, 0.21, -2.51]]}, {"site": "O7", "mean": -1.71, "tensor": [[-2.22, 0.41, -0.33], [-0.19, -1.34, -0.55], [-0.52, -0.24, -1.57]]}, {"site": "O8", "mean": -1.55, "tensor": [[-0.76, -0.5, -0.09], [0.12, -2.94, 0.01], [0.05, 0.19, -0.96]]}], "infrared_active_frequencies_cm-1": [56, 65, 69, 85, 95, 105, 108, 124, 131, 138, 147, 163, 182, 214, 231, 245, 260, 270, 290, 307, 319, 337, 350, 373, 377, 398, 426, 446, 547, 612, 702, 713, 758, 789, 797, 835, 924, 1249, 1627, 3074, 3568, 3751], "permittivity_that_each_adds": [0.05, 0.68, 0.43, 0.39, 0.21, 0.0, 0.08, 0.93, 0.07, 0.12, 0.05, 0.77, 0.26, 0.21, 0.18, 0.18, 0.05, 0.15, 0.11, 0.18, 0.08, 0.01, 0.01, 0.15, 0.16, 0.07, 0.03, 0.04, 0.08, 0.11, 0.15, 0.1, 0.18, 0.1, 0.05, 0.01, 0.02, 0.01, 0.01, 0.03, 0.01, 0.0], "other_optical_frequencies_cm-1": [58, 75, 84, 95, 110, 129, 142, 156, 170, 185, 195, 212, 226, 236, 265, 294, 307, 324, 339, 367, 394, 407, 417, 434, 440, 503, 608, 707, 716, 729, 801, 820, 843, 927, 1240, 1646, 3086, 3572, 3748], "highest_polar_longitudinal_frequency_cm-1": 3755}, "ground_state": {"method": "r²SCAN+rVV10", "program": "dft", "energy_above_hull_meV_per_atom": 6, "magnetic_order": "none"}, "notes_on_the_results": {"notes": ["Of the 6.53 that the ions add to the mean permittivity, 0.93 comes from the vibration at 124 cm⁻¹ (kinetic energy 49% In, 34% O and 16% I), 0.77 from that at 163 cm⁻¹ (70% O, 18% In and 11% I) and 0.68 from that at 65 cm⁻¹ (48% I, 27% O and 22% In). The polar vibrations' mean frequency, weighted by what each adds and taken over inverse squares, is 117 cm⁻¹.", "The lowest optical vibration's kinetic energy is 47% I and 45% O, and the highest one's 94% H.", "The structure's symmetry forbids piezoelectricity."], "on_the_method": {"known_error": "In our tests against measurements, in r²SCAN, electronic permittivities of main-group and closed-shell compounds were typically 4% too high (65 crystals), and static ones under 20 were 4% off (85, mostly measured at room temperature), but no tested crystal was molecular or hydrogen-bonded."}}, "run_times": {"this_property": ["r²SCAN+rVV10 finite-difference Γ-point phonons with their ground state (28 atoms, 36 k-points): 6.4 min on 16 vCPUs (AMD EPYC).", "r²SCAN DFPT permittivity and Born charges with their ground state (28 atoms, 36 k-points, further k-points of its own for the field's response): 19 s on 16 vCPUs (AMD EPYC).", "Together these used 1.8 vCPU-hours."]}}